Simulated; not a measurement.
{"subject": "A step of wet etching: the Si–H bond of Si(OSiH₃)₂(SiH₃)–H, attacked in water by HF₂⁻, with 3 further water molecules", "context": "The cluster is a free molecule that stands for one site of silicon's native oxide, with no lattice to hold it. The etchant is met in buffered and dilute HF. Clusters and etchants are crossed systematically, so this needn't be a workable etch, and one step's rate isn't a film's etch rate.", "cluster_smiles": "[SiH3]O[Si:1]([SiH3])(O[SiH3])[H:2]", "etchant_smiles": "[F-:3].F", "numbered_atoms": "1 is the centre, 2 leaves it, and 3 or an atom like it attacks. Protons on N, O, S and halogens are free to move, so the names are of the starting forms.", "total_charge": -1, "method": {"search": "A learned potential (OrbMol-v2), with a correction for the solvent that we fitted to DFT, searched at random for the complexes, intermediates and saddles, with protons passing directly or by way of the other molecules. It kept only paths on which the named etchant breaks the named bond, though a water may bind the centre too, and which leave the cluster's other bonds whole. So an attack by another of the molecules, on another bond or on a capping group may be faster. Most of that search ran on a quicker network that we taught to copy the potential, which then refined the lowest. All structures are closed shells, so no path by way of radicals, or of the solid's own electrons and holes, was searched.", "structures_and_vibrations": "B3LYP-D4 in PySCF, in a C-PCM continuum of water with SMD's radii (but at least 2 Å for metals), then converged the lowest candidates, followed each saddle downhill to both its ends by relaxations in short steps, and gave the vibrations, by differences of its forces. Its basis is def2-SVP on H to F, and def2-TZVP on heavier atoms without the main groups' f functions, with diffuse functions on N, chalcogens and halogens. Every structure, vibration and energy here is from DFT or beyond. ", "energies": "Final energies are single points by PySCF, in the def2-TZVPD basis with density fitting, in SMD's continuum of water at 25 °C, with SMD18's radii for Br and I and at least 2 Å for each metal. Elements past Kr have def2's scalar-relativistic core potentials, and there is no other relativity, no spin–orbit coupling and no counterpoise correction. The second continuum is C-PCM, with 1.2 times the van der Waals radii (1.32 Å for H, and at least 2.4 Å for metals) and no surface tensions. The values in a vacuum are on the same structures. There most ions with two or more negative charges don't bind their last electrons, which only the basis holds in. CCSD(T) is a composite estimate of its basis limit in a vacuum, with ωB97M-V's solvation energy added: Hartree–Fock in quadruple zeta, MP2's correlation extrapolated from triple and quadruple zeta (both by PySCF), and Psi4's DLPNO-CCSD(T) less its local MP2 in triple zeta, with its normal cut-offs, but for a tight one on pairs and looser ones on triples. The bases are jun-cc-pV(n+d)Z for H, B to F and Al to Cl, cc-pwCVnZ for the d block, and aug-cc-pwCVnZ less its highest diffuse shell for the heavier p block, with core potentials from Cu on. The d block's outer cores and the heavier p block's d shells are correlated, and other cores are frozen. On 14 small reactions of ours, the local approximation was 0.014 eV (0.6% of their mean size) from canonical CCSD(T) on average, and at most 0.04 eV (3%), and bound every complex a little too weakly.", "charges_and_bond_orders": "Charges, Wiberg's bond orders (both in intrinsic atomic orbitals) and frontier levels are ωB97M-V's in SMD. Atoms are numbered by their lines in that point's own structure, and angles are in degrees.", "free_energies": "A free energy adds to each method's energy the zero-point and thermal terms of a rigid rotor and harmonic oscillator, with Grimme's free-rotor entropy for soft modes, at 1 mol/L. Each state is the lowest arrangement that was found for it, with no symmetry number or entropy of conformers, so values are for one bond. Changes of conformer and of hydrogen bonds, the moves of protons away from an intermediate's centre or within the reactants' and products' complexes, and a metal's uptake of water are all taken to be fast.", "barriers_and_rates": "The barrier is the largest rise in free energy along the path, from the separate reactants, their complex, or any intermediate that is reached before that rise's top. B3LYP-D4, with estimated thermal terms, judges which minima off the path are so reached. But where such a minimum seemed deep enough to raise the barrier, and its way in lay within about 30 kJ/mol of that top, ωB97M-V at 25 °C settles it for all methods. Every method's barrier is along the path that is lowest by ωB97M-V, which needn't be its own lowest. Rates are Eyring's, with no tunnelling or recrossing. The continuum is that of pure water at 25 °C at every temperature, which is a rough stand-in for a hot or concentrated bath, and its own entropy is counted in the energy. Bringing molecules together costs a gas's entropy here, so a barrier from the separate reactants probably grows too fast with temperature, by roughly 15 kJ/mol in 100 K, and these rates give no reliable activation energy."}, "known_errors": "These calculations missed their check against measurements, in every method. On 31 measured rates of molecules in water, ωB97M-V's barriers are 13 kJ/mol (17%) off on average, which is over a hundredfold in rate. It orders 49 of 53 clearly different pairs of molecules' rates rightly, but its differences are about as far off as the measured ones are large. Against 19 etch rates of Si, Ge and their compounds, each taken as one site's barrier, it's 27 kJ/mol (30%) off, and orders only 16 of 21 clear pairs rightly, so it doesn't predict selectivities. Its 22 activation energies are 30 kJ/mol (51%) too low on average. No molecule tested an oxidation, fluoride's attack on Si, or any bond of Si or Ge but Si–O, and nothing tested HfO₂, ZrO₂, a low-k film or any III–V compound but AlN. For Si–Si and Si–H bonds, ωB97M-V's barriers are 4 kJ/mol (5%) off on average against five etch rates of silicon, in baths with no oxidant. In our own tests, three new searches in place of the one, with an earlier and less thorough way of following them up, moved 102 barriers by 4 kJ/mol (6%) on average, 13 of them by over 10, and by at most 26. Converging and vibrating the structures again in a triple-zeta basis on every atom moved 21 smaller cases' barriers by 1.2 kJ/mol (1.4%) on average, and by at most 4. The forces leave out the grid's response. Adding it, on a finer grid, moved 34 structures' free energies by 0.3 kJ/mol on average (0.4% of a typical barrier), and by at most 3.", "separate_reactants": {"about": "The zero of every level is the cluster alone at 1 mol/L, and the etchant together with its waters at 1 mol/L, each in the continuum. The etchant's waters are arranged as in a further search, for forms with fewer hydrogen bonds, whose softer vibrations lower the free energy. ", "cluster": {"centre": "Si3", "centre's_charge": 1.24, "centre's_neighbours": [{"atoms": "Si3–H10", "group": "H, which leaves", "length_ang": 1.479, "bond_order": 0.88, "charge": -0.18}, {"atoms": "Si3–O2", "group": "O(Si)", "length_ang": 1.641, "bond_order": 0.73, "charge": -1.01, "hydrogen_bonds_accepted": 0, "angle_from_the_leaving_atom": 107}, {"atoms": "Si3–Si4", "group": "SiH₃", "length_ang": 2.351, "bond_order": 0.93, "charge": 0.31, "angle_from_the_leaving_atom": 114}, {"atoms": "Si3–O5", "group": "O(Si)", "length_ang": 1.641, "bond_order": 0.73, "charge": -1.01, "hydrogen_bonds_accepted": 0, "angle_from_the_leaving_atom": 107}], "highest_filled_eV": -9.711, "lowest_empty_eV": 0.897}, "etchant_with_its_waters": {"molecules": "HF₂⁻ + 3 H₂O", "highest_filled_eV": -11.33, "imaginary_modes_counted_as_real_per_cm": ["52i"]}}, "mechanism": "associative: the centre takes a new group, and the bond breaks afterwards", "lowest_path_found": [{"point": "the reactants' complex", "molecules": "Si₄H₁₀O₂ + HF₂⁻ + 3 H₂O", "free_energy_at_25_C_kJ_per_mol": {"ωB97M-V": 42.6, "PBE0-D3(BJ)": 45.0, "r²SCAN-D4": 37.7, "LC-ωPBE-D3(BJ)": 47.7, "ωB97M-V in C-PCM": 43.5}, "energy_without_thermal_terms_by_ωB97M-V_kJ_per_mol": -34.4, "centre": "Si3", "centre's_charge": 1.21, "centre's_neighbours": [{"atoms": "Si3–H7", "group": "H, which leaves", "length_ang": 1.474, "bond_order": 0.89, "charge": -0.17}, {"atoms": "Si3–O2", "group": "O(Si)", "length_ang": 1.651, "bond_order": 0.72, "charge": -1.01, "hydrogen_bonds_accepted": 0, "angle_from_the_leaving_atom": 106}, {"atoms": "Si3–Si4", "group": "SiH₃", "length_ang": 2.348, "bond_order": 0.93, "charge": 0.33, "angle_from_the_leaving_atom": 116}, {"atoms": "Si3–O5", "group": "O(Si)", "length_ang": 1.659, "bond_order": 0.71, "charge": -1.0, "hydrogen_bonds_accepted": 1, "angle_from_the_leaving_atom": 107}]}, {"point": "saddle 1", "what": "Between the two ends of its descents, Si3–F8 forms and H22 moves from F8 to F9.", "unstable_mode_per_cm": "72i", "that_mode_mostly_changes": ["Si3–F8"], "free_energy_at_25_C_kJ_per_mol": {"ωB97M-V": 56.3, "PBE0-D3(BJ)": 61.5, "r²SCAN-D4": 55.3, "LC-ωPBE-D3(BJ)": 63.7, "ωB97M-V in C-PCM": 55.9}, "energy_without_thermal_terms_by_ωB97M-V_kJ_per_mol": -25.7, "centre": "Si3", "centre's_charge": 1.19, "centre's_neighbours": [{"atoms": "Si3–H7", "group": "H, which leaves", "length_ang": 1.472, "bond_order": 0.88, "charge": -0.18}, {"atoms": "Si3–O2", "group": "O(Si)", "length_ang": 1.677, "bond_order": 0.68, "charge": -0.99, "hydrogen_bonds_accepted": 1, "angle_from_the_leaving_atom": 112}, {"atoms": "Si3–Si4", "group": "SiH₃", "length_ang": 2.343, "bond_order": 0.93, "charge": 0.34, "angle_from_the_leaving_atom": 124}, {"atoms": "Si3–O5", "group": "O(Si)", "length_ang": 1.727, "bond_order": 0.58, "charge": -1.01, "hydrogen_bonds_accepted": 1, "angle_from_the_leaving_atom": 98}, {"atoms": "Si3–F8", "group": "F", "length_ang": 2.13, "bond_order": 0.23, "charge": -0.61, "hydrogen_bonds_accepted": 1, "angle_from_the_leaving_atom": 80}], "other_changing_bonds": [{"atoms": "F8–H22", "length_ang": 1.291, "bond_order": 0.29}, {"atoms": "F9–H22", "length_ang": 1.034, "bond_order": 0.53}]}, {"point": "intermediate 1", "what": "an adduct", "molecules": "Si₄H₁₀O₂F⁻ + HF + 3 H₂O", "free_energy_at_25_C_kJ_per_mol": {"ωB97M-V": 40.9, "PBE0-D3(BJ)": 45.7, "r²SCAN-D4": 37.2, "LC-ωPBE-D3(BJ)": 48.4, "ωB97M-V in C-PCM": 33.8}, "energy_without_thermal_terms_by_ωB97M-V_kJ_per_mol": -41.8, "centre": "Si3", "centre's_charge": 1.25, "centre's_neighbours": [{"atoms": "Si3–H7", "group": "H, which leaves", "length_ang": 1.484, "bond_order": 0.85, "charge": -0.21}, {"atoms": "Si3–O2", "group": "O(Si)", "length_ang": 1.791, "bond_order": 0.5, "charge": -1.02, "hydrogen_bonds_accepted": 1, "angle_from_the_leaving_atom": 91}, {"atoms": "Si3–Si4", "group": "SiH₃", "length_ang": 2.354, "bond_order": 0.91, "charge": 0.28, "angle_from_the_leaving_atom": 125}, {"atoms": "Si3–O5", "group": "O(Si)", "length_ang": 1.679, "bond_order": 0.68, "charge": -1.0, "hydrogen_bonds_accepted": 0, "angle_from_the_leaving_atom": 118}, {"atoms": "Si3–F9", "group": "F", "length_ang": 1.836, "bond_order": 0.38, "charge": -0.64, "hydrogen_bonds_accepted": 1, "angle_from_the_leaving_atom": 86}]}, {"point": "saddle 2", "what": "Between the two ends of its descents, Si3–H7 breaks and H28 moves from F8 to H7.", "unstable_mode_per_cm": "313i", "that_mode_mostly_changes": ["H7–H28", "F8–H28", "Si3–H7"], "free_energy_at_25_C_kJ_per_mol": {"ωB97M-V": 68.1, "PBE0-D3(BJ)": 67.3, "r²SCAN-D4": 54.6, "LC-ωPBE-D3(BJ)": 74.9, "ωB97M-V in C-PCM": 67.2}, "energy_without_thermal_terms_by_ωB97M-V_kJ_per_mol": -2.0, "centre": "Si3", "centre's_charge": 1.48, "centre's_neighbours": [{"atoms": "Si3–H7", "group": "H₂, which leaves", "length_ang": 2.068, "bond_order": 0.18, "charge": -0.32}, {"atoms": "Si3–O2", "group": "O(Si)", "length_ang": 1.654, "bond_order": 0.7, "charge": -0.99, "hydrogen_bonds_accepted": 1, "angle_from_the_leaving_atom": 83}, {"atoms": "Si3–Si4", "group": "SiH₃", "length_ang": 2.32, "bond_order": 0.92, "charge": 0.34, "angle_from_the_leaving_atom": 73}, {"atoms": "Si3–O5", "group": "O(Si)", "length_ang": 1.65, "bond_order": 0.7, "charge": -1.0, "hydrogen_bonds_accepted": 1, "angle_from_the_leaving_atom": 83}, {"atoms": "Si3–F9", "group": "F", "length_ang": 1.65, "bond_order": 0.56, "charge": -0.61, "hydrogen_bonds_accepted": 0, "angle_from_the_leaving_atom": 178}], "other_changing_bonds": [{"atoms": "H7–H28", "length_ang": 1.006, "bond_order": 0.45}, {"atoms": "F8–H28", "length_ang": 1.153, "bond_order": 0.39}]}, {"point": "the products' complex", "molecules": "Si₄H₉O₂F₂⁻ + H₂ + 3 H₂O", "free_energy_at_25_C_kJ_per_mol": {"ωB97M-V": -87.7, "PBE0-D3(BJ)": -65.2, "r²SCAN-D4": -89.4, "LC-ωPBE-D3(BJ)": -70.2, "ωB97M-V in C-PCM": -92.0}, "energy_without_thermal_terms_by_ωB97M-V_kJ_per_mol": -146.7, "centre": "Si3", "centre's_charge": 1.58, "centre's_neighbours": [{"atoms": "Si3–H7", "group": "H₂, which leaves", "length_ang": 3.881, "bond_order": 0, "charge": 0.0}, {"atoms": "Si3–O2", "group": "O(Si)", "length_ang": 1.682, "bond_order": 0.67, "charge": -0.99, "hydrogen_bonds_accepted": 1}, {"atoms": "Si3–Si4", "group": "SiH₃", "length_ang": 2.346, "bond_order": 0.88, "charge": 0.28}, {"atoms": "Si3–O5", "group": "O(Si)", "length_ang": 1.685, "bond_order": 0.66, "charge": -0.99, "hydrogen_bonds_accepted": 1}, {"atoms": "Si3–F8", "group": "F", "length_ang": 1.783, "bond_order": 0.42, "charge": -0.64, "hydrogen_bonds_accepted": 0}, {"atoms": "Si3–F9", "group": "F", "length_ang": 1.711, "bond_order": 0.48, "charge": -0.65, "hydrogen_bonds_accepted": 0}], "imaginary_modes_counted_as_real_per_cm": ["57i", "11i"]}], "barrier": {"at_25_C_kJ_per_mol": {"ωB97M-V": 68.1, "PBE0-D3(BJ)": 67.3, "r²SCAN-D4": 55.3, "LC-ωPBE-D3(BJ)": 74.9, "ωB97M-V in C-PCM": 67.2}, "range_over_the_methods_kJ_per_mol": 19.6, "that_range_as_percent_of_ωB97M-V's_barrier": 29, "by_ωB97M-V_it_runs": "from the separate reactants to saddle 2", "its_parts_by_ωB97M-V_kJ_per_mol": {"energy_in_a_vacuum": -22.3, "the_continuum": 20.3, "zero_point_energy": 3.1, "thermal_enthalpy": -5.7, "minus_T_times_entropy": 72.7}, "the_same_rise_by_the_structures'_B3LYP-D4_kJ_per_mol": 85.0}, "rates": [{"celsius": 25, "barrier_by_ωB97M-V_kJ_per_mol": 68.1, "log10_of_the_rate_per_second_with_1_mol_per_L_of_etchant": {"ωB97M-V": 0.9, "PBE0-D3(BJ)": 1.0, "r²SCAN-D4": 3.1, "LC-ωPBE-D3(BJ)": -0.3, "ωB97M-V in C-PCM": 1.0}, "log10_of_the_dilute_rate_constant_from_the_separate_reactants_by_ωB97M-V_L_per_mol_s": 0.9}, {"celsius": 80, "barrier_by_ωB97M-V_kJ_per_mol": 80.4, "log10_of_the_rate_per_second_with_1_mol_per_L_of_etchant": {"ωB97M-V": 1.0, "PBE0-D3(BJ)": 1.1, "r²SCAN-D4": 2.8, "LC-ωPBE-D3(BJ)": 0.0, "ωB97M-V in C-PCM": 1.1}}], "net_reaction": {"about": "That bond's reaction with the neutral reagent, between separate molecules in the continuum with no explicit water, each at 1 mol/L but for water, which is pure. Against eight measured equilibria, ωB97M-V's net reactions are 28 kJ/mol (109%) too favourable for the four in which HF replaces a borate's OH, and 6 (47%) off on average for the rest. Against the NBS tables (Wagman et al., J. Phys. Chem. Ref. Data 11, Suppl. 2, 1982), ωB97M-V in SMD hydrates a lone HF 14 kJ/mol (43%) too weakly, and a water 4 kJ/mol (16%) too strongly, which by itself makes the side with HF too high.", "smiles": "F + [SiH3]O[SiH]([SiH3])O[SiH3] >> F[Si]([SiH3])(O[SiH3])O[SiH3] + [H][H]", "free_energy_at_25_C_kJ_per_mol": {"ωB97M-V": -127.2, "PBE0-D3(BJ)": -116.8, "r²SCAN-D4": -133.7, "LC-ωPBE-D3(BJ)": -121.0, "CCSD(T)": -125.7, "ωB97M-V in C-PCM": -131.8}, "energy_without_thermal_terms_by_ωB97M-V_kJ_per_mol": -124.0}, "other_saddles_or_held_points": {"about": "These are the structures' own B3LYP-D4 energies, with no thermal terms, above the reactants' complex. None is on the paths above.", "list": [{"between": ["the reactants' complex", "an adduct"], "is_a_saddle": false, "energy_kJ_per_mol": 50.4, "changing_bonds_ang": ["Si–O 3.37"]}, {"between": ["the reactants' complex", "an adduct"], "is_a_saddle": true, "energy_kJ_per_mol": 50.7, "changing_bonds_ang": ["Si–O 2.08", "F–H 1.18", "O–H 1.17"]}, {"between": ["intermediate 1", "an adduct"], "is_a_saddle": true, "energy_kJ_per_mol": 68.2, "changing_bonds_ang": ["Si–F 3.50", "Si–O 2.75"]}, {"between": ["intermediate 1", "an adduct"], "is_a_saddle": true, "energy_kJ_per_mol": 68.4, "changing_bonds_ang": ["Si–F 3.51", "Si–O 2.80"]}]}, "starts_in_the_search": 8647, "series": ["Si–H, with SiH₃ or OSiH₃ on the centre, in which what changes is the number of OSiH₃ groups on the centre", "Si(OSiH₃)₂(SiH₃)–H with each etchant"], "structures_ang": {"the separate cluster": ["Si -0.130 -2.521 0.706", "O -0.187 -1.541 -0.617", "Si -0.222 -0.019 -1.230", "Si -2.047 1.151 -0.322", "O 1.175 0.759 -0.861", "Si 2.127 1.476 0.278", "H 1.213 -2.439 1.330", "H -1.158 -2.097 1.688", "H -0.397 -3.907 0.261", "H -0.267 -0.149 -2.703", "H -3.322 0.463 -0.657", "H -2.097 2.537 -0.858", "H -1.918 1.218 1.158", "H 3.106 2.340 -0.419", "H 1.288 2.294 1.187", "H 2.836 0.436 1.060"], "the reactants' complex": ["Si 0.875 4.116 0.040", "O -0.239 2.901 0.050", "Si -0.516 1.323 0.446", "Si 0.400 0.918 2.569", "O 0.206 0.379 -0.712", "Si 1.735 0.086 -1.284", "H -1.970 1.122 0.314", "F -1.338 -1.317 1.630", "F -3.123 -1.754 0.275", "O 0.720 -2.845 0.694", "O -1.769 -1.307 -2.001", "O -0.165 -3.535 -1.901", "H 0.702 4.899 -1.204", "H 2.244 3.545 0.087", "H 0.665 4.993 1.216", "H -0.663 0.881 3.606", "H 1.310 2.052 2.910", "H 1.202 -0.328 2.624", "H 2.176 1.242 -2.102", "H 1.682 -1.132 -2.118", "H 2.668 -0.090 -0.147", "H -2.247 -1.532 0.961", "H 0.429 -3.115 -0.204", "H -0.007 -2.275 1.028", "H -1.111 -0.667 -1.668", "H -2.348 -1.470 -1.219", "H -0.736 -4.318 -1.888", "H -0.785 -2.769 -2.002"], "saddle 1": ["Si 2.164 -0.809 -0.550", "O 0.571 -0.467 -0.845", "Si -0.780 -0.502 0.147", "Si -1.611 -2.630 0.667", "O -0.005 -0.024 1.615", "Si 0.331 -0.554 3.135", "H -1.632 0.687 -0.025", "F -1.839 -1.074 -1.611", "F -2.407 0.373 -3.339", "O 0.185 1.356 -2.988", "O -0.038 3.554 -1.241", "O 0.933 2.590 1.215", "H 2.275 -2.040 0.271", "H 2.828 0.312 0.156", "H 2.813 -1.017 -1.864", "H -1.114 -3.636 -0.308", "H -1.200 -3.093 2.024", "H -3.098 -2.638 0.639", "H 1.071 0.525 3.832", "H 1.173 -1.776 3.098", "H -0.916 -0.853 3.882", "H -2.170 -0.272 -2.567", "H -0.721 1.146 -3.286", "H 0.356 0.679 -2.300", "H 0.296 3.196 -0.389", "H 0.033 2.802 -1.870", "H 1.893 2.489 1.123", "H 0.608 1.677 1.378"], "intermediate 1": ["Si -0.930 -1.962 -2.432", "O -0.132 -1.080 -1.307", "Si -0.668 -0.347 0.236", "Si -0.793 1.751 -0.824", "O -2.076 -1.262 0.279", "Si -3.410 -1.306 1.236", "H 0.525 -0.881 0.937", "F 4.865 0.379 1.835", "F -1.122 0.426 1.838", "O 1.051 1.926 2.362", "O 2.474 -0.365 -1.493", "O 3.040 1.341 0.569", "H -2.188 -1.305 -2.875", "H -0.040 -2.103 -3.615", "H -1.268 -3.327 -1.948", "H -1.278 2.886 0.013", "H 0.530 2.163 -1.376", "H -1.714 1.658 -1.996", "H -4.090 0.013 1.295", "H -4.342 -2.290 0.631", "H -3.091 -1.749 2.616", "H 0.794 2.857 2.287", "H 2.754 0.722 -0.152", "H 2.260 1.506 1.158", "H 1.535 -0.683 -1.479", "H 0.213 1.420 2.260", "H 3.009 -1.162 -1.360", "H 4.090 0.773 1.307"], "saddle 2": ["Si 2.077 1.049 1.113", "O 1.042 0.640 -0.125", "Si -0.603 0.565 -0.282", "Si -1.815 2.543 -0.233", "O -1.250 -0.791 0.401", "Si -1.773 -1.211 1.922", "H -0.565 1.229 1.677", "F -0.748 2.180 3.605", "F -0.662 0.091 -1.861", "O -0.715 -3.227 -1.112", "O 2.395 -0.271 -2.445", "O 1.248 -2.700 -3.024", "H 1.885 0.159 2.278", "H 3.437 0.852 0.558", "H 1.907 2.466 1.502", "H -0.924 3.625 0.257", "H -2.365 2.955 -1.557", "H -2.949 2.379 0.711", "H -0.643 -1.262 2.875", "H -2.358 -2.565 1.776", "H -2.814 -0.275 2.399", "H 1.674 -1.827 -2.839", "H -0.901 -2.381 -0.667", "H -0.027 -3.013 -1.783", "H 1.930 0.068 -1.652", "H 3.323 -0.348 -2.175", "H 0.841 -2.597 -3.898", "H -0.646 1.668 2.578"], "the products' complex": ["Si -2.836 -1.255 -1.124", "O -1.323 -1.234 -0.459", "Si 0.070 -0.391 -0.884", "Si 1.514 -1.133 -2.577", "O 0.265 1.093 -0.111", "Si -0.186 2.620 -0.564", "H 3.409 1.548 -1.276", "F -0.836 0.425 -2.185", "F 0.955 -1.179 0.350", "O 1.547 1.024 2.349", "O 0.146 -0.764 3.882", "O -1.381 -2.359 2.155", "H -2.807 -1.693 -2.540", "H -3.616 -2.242 -0.338", "H -3.505 0.064 -1.022", "H 1.982 0.003 -3.421", "H 0.790 -2.064 -3.491", "H 2.729 -1.854 -2.104", "H 0.431 3.016 -1.851", "H -1.658 2.760 -0.646", "H 0.318 3.520 0.502", "H 0.634 -0.081 3.357", "H 1.469 1.944 2.645", "H 1.123 1.006 1.459", "H 3.313 1.242 -0.585", "H -0.432 -0.260 4.473", "H -1.273 -1.969 1.264", "H -0.842 -1.786 2.745"]}, "run_times": ["search by a learned potential (OrbMol-v2) plus a model of solvation (28 atoms): 778 s on 32 vCPUs (AMD EPYC).", "convergence of saddles, with the descents to their ends, by B3LYP-D4 in C-PCM water, in PySCF, 8 runs (28 atoms): 271 to 1,756 s each on 8 vCPUs (AMD EPYC, Intel Xeon).", "relaxation of the lowest candidates by B3LYP-D4 in C-PCM water, in PySCF, 4 runs (16 to 28 atoms): 257 to 542 s each on 8 vCPUs (AMD EPYC, Intel Xeon).", "vibrations by B3LYP-D4 in C-PCM water, in PySCF, 5 runs (28 atoms): 505 to 681 s each on 32 vCPUs (AMD EPYC, Intel Xeon).", "search by a learned potential (OrbMol-v2) plus a model of solvation, 3 runs (12 to 16 atoms): 107 to 333 s each on 16 vCPUs (AMD EPYC).", "relaxation of the lowest candidates by B3LYP-D4 in C-PCM water, in PySCF, 4 runs (2 to 16 atoms): 12 to 212 s each on 4 vCPUs (AMD EPYC).", "vibrations by B3LYP-D4 in C-PCM water, in PySCF, 2 runs (16 atoms): 166 to 169 s each on 16 vCPUs (AMD EPYC).", "vibrations by B3LYP-D4 in C-PCM water, in PySCF, 3 runs (2 to 12 atoms): 4 to 189 s each on 4 vCPUs (AMD EPYC).", "search by a learned potential (OrbMol-v2) plus a model of solvation, 2 runs (2 atoms): 11 to 13 s each on 4 vCPUs (AMD EPYC).", "def2-TZVPD single points in PySCF, in four functionals in SMD water, and in ωB97M-V also in C-PCM and a vacuum, 10 runs (2 to 28 atoms): 5 to 1,628 s each on 4 vCPUs (AMD EPYC, Intel Xeon)."]}